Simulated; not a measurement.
{"formula": "Ag6PtF12", "space_group": "R-3", "property": "surface energy and work function", "of": {"face": "(1 0 -1 1)", "termination": "F, with AgF at 0.13 Å beneath it as cut"}, "method": {"name": "r²SCAN on a slab", "program": "dft", "known_error": "In our r²SCAN tests on four faces of Fe and Ni, work functions were 0.25 to 1.0 eV too low, and Fe's mean surface energy matched measurement; other magnets' are untested."}, "notes": ["The slab was started in the crystal's magnetic order, and no other was tried at the face.", "The surface stress is rough: in our test on one face of a metal, it went from 0.8 to 1.9 N/m with the mesh and the thickness.", "The cut breaks 18.3 Ag–F (2.45 to 2.47 Å) bonds per nm², for the two new faces together.", "The slab is bare and stoichiometric. A learned potential (PET-OMat) chose its cut and starting positions, from which r²SCAN relaxed it. A reconstruction may have been missed, and no other thickness was tried.", "The values leave out spin–orbit coupling.", "The remaining notes are on the crystal's structure and ground state.", "Without a U, r²SCAN can turn an insulating oxide or halide with moments into a metal.", "r²SCAN can give a metal moments that are too large, or that the real one lacks, and can choose the wrong order."], "caution": "Some of these results are doubtful; see the notes after them.", "structure": {"cell": {"a": 10.058, "c": 9.688}, "sites": [["Ag", "18f", 0.0394, 0.2494, 0.6482], ["Pt", "3a", 0, 0, 0], ["F", "18f", 0.0198, 0.229, 0.3965], ["F", "18f", 0.0599, 0.1839, 0.8898]], "relaxed_in": "r²SCAN", "starting_structure": "a calculated one from the Alexandria database", "slab": {"atoms": 38, "thickness_A": 13.0, "surface_cell": {"a": 6.64, "b": 6.64, "gamma": 98.4}}}, "values": {"surface_energy_J_per_m2": 0.36, "work_function_eV": 6.21, "tensile_surface_stress_averaged_over_directions_N_per_m": -0.1, "outer_atoms_move_out_from_slab_middle_A": {"F": -0.11}}, "ground_state": {"method": "r²SCAN", "program": "dft", "energy_above_hull_meV_per_atom": 0, "magnetic_order": "ferromagnetic"}, "notes_on_the_results": {"notes": ["The atoms of so soft a crystal can stay where the learned potential left them, with forces under the limit, so the outer atoms' moves are unsure.", "The remaining notes are on the crystal's structure and ground state.", "The ground state's Fermi level lies about 0.3 eV below a gap of about 1.5 eV, with 2 holes between them for every 19 atoms."]}, "run_times": {"this_property": ["The learned potential PET-OMat, first guess at the structure, which DFT may not use (19 atoms): 14 s on 4 vCPUs (AMD EPYC).", "The learned potential PET-OMat, screening and relaxations of candidate slabs, 4 runs: from 1.9 min (at most 96 atoms, 1 face) to 9.4 min (at most 96 atoms, 12 faces) on 16 vCPUs (AMD EPYC), summing to 20 min.", "r²SCAN relaxation in a fixed cell, 3 runs (spin-polarised, cell with vacuum): from 1.8 min (38 atoms, 36 k-points, 5 steps) to 6.2 min (57 atoms, 30 k-points, 8 steps) on 16 vCPUs, summing to 11 min.", "r²SCAN single point, 6 runs (spin-polarised): from 62 s (76 atoms, 36 k-points, cell with vacuum) to 3.5 min (19 atoms, 819 k-points) on 16 vCPUs, summing to 12 min.", "Together these used 11 vCPU-hours.", "These runs were for 3 cuts of its faces together."]}}